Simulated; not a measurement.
{"subject": "Segregation of C as an interstitial to the coincidence interface of Si-terminated CoSi2(111) with N-terminated wurtzite AlN(000-1)", "series": ["Guests as interstitials at the coincidence interface of Si-terminated CoSi2(111) with N-terminated wurtzite AlN(000-1), in which the guest changes", "C as an interstitial at the interfaces of CoSi2 (fluorite), in which the other material or the faces that meet changes"], "method": "Plane-wave PAW r²SCAN, at a cutoff of 510 eV, with no spin–orbit coupling, zero-point energy or entropy. The periodic cell has 212 sites and one guest for every 1.10 nm² of the interface, 11.3 Å from its images. Its size is fixed, and its second interface, whose atoms are held, is 12.4 Å away across the CoSi2. The learned potential PET-MAD proposed forms at the interface from 78 starts. r²SCAN relaxed 7 of those forms, mostly the likeliest to be lowest. The perfect crystal, in a cell of 96 sites, was searched likewise. The potential also started the guest on the host's sites, with that atom pushed into a hole or onto the face, and in further holes. Forms that DFT found lower from those are included. Throughout, the perfect crystal included, the guest is an added atom. It may prefer another sort of site, which isn't compared here. A guest beside a vacancy wasn't tried, and a large one may lie lower there. Nor was it tried on the sites of the AlN or inside that, where it may lie lower. Relaxations ran to 0.015 eV/Å, looser than the program's default, on 4 k-points with a Gaussian smearing of 0.25 eV. Each energy is a single point on 25 k-points, at a smearing of 0.15 eV, with a search for lower electronic states, extrapolated to no smearing. In those the program solves a few k-points and interpolates to the rest, which isn't its default, and the search's trials take a coarser mesh. The other cells' meshes are about as dense. The other methods are such single points on r²SCAN's lowest structures, scaled to their own volume of CoSi2: PBEsol (480 eV, lengths × 0.9993) and RPBE (480 eV, lengths × 1.0144). Neighbours are an element's atoms up to 1.25 times as far as its nearest. A segregation energy is a form's energy less that of the guest's lowest form in the perfect crystal, so a negative one means that the interface binds it. Whether the guest would dissolve or precipitate isn't tested.", "known_errors": "In our tests on 6 cases at interfaces, twice the area moved the lowest segregation energy by 0.04 eV on average (8% of the mean size, and at most 0.11 eV), and the change in the work of separation by 0.07 eV on average (8% of the mean size, and at most 0.18 eV). Harder searches on other potentials found a form over 0.05 eV lower, in the bulk or at the interface, in none of 20 random cases, and on the faces in 4 of 20. None of those tests had a compound wire or SiO2. An added guest in a conducting compound has many forms. ", "lab_check": "Too few measurements could be compared to pass or fail our segregation energies at interfaces. Against the only one, a loosely measured enthalpy at Al's interface with Al₂O₃, r²SCAN bound the guest too weakly, by 57% of the measured size.", "clean_interface": {"method": "r²SCAN", "surface_cells_of_wire_and_partner": [9, 13], "angle_between_their_shortest_lattice_vectors_deg": 13.9, "wire_strain_percent": 0, "partner_principal_strains_percent": [0.7, 0.7], "wire_thickness_A": 12.4, "partner_thickness_A": 10.2, "wire_atoms_in_a_full_layer": 27, "wire_atoms_added_at_the_interface": 0, "wires_outer_layers": [{"atoms": 27, "spacing_from_the_partners_first_layer_A": 2.49}], "pairs_across_the_interface": {"Co-Al": {"shortest_A": 2.85, "within_2.96_A": {"pairs_per_nm2": 0.9, "mean_A": 2.85}}, "Co-N": {"shortest_A": 2.1, "within_2.36_A": {"pairs_per_nm2": 2.7, "mean_A": 2.16}}, "Si-Al": {"shortest_A": 2.71, "within_2.78_A": {"pairs_per_nm2": 5.4, "mean_A": 2.74}}, "Si-N": {"shortest_A": 1.81, "within_2.18_A": {"pairs_per_nm2": 9.1, "mean_A": 1.85}}}, "a_layer_of_the_wire": "It has 3 planes, over which its values are means. The outermost plane is 1.77 Å from the partner's first layer.", "work_of_separation_J_m2": 3.28, "work_of_adhesion_against_a_perfect_face_J_m2": 3.28, "work_of_parting_one_layer_within_the_wire_J_m2": 2.78, "found_by": "learned potentials' searches over translations and the number of the wire's formula units, with the lowest forms relaxed in r²SCAN. The orientation and termination were chosen, and the interface was kept sharp."}, "in_the_perfect_crystal": [{"form": "on a site of Co, whose atom it has pushed into a hole", "r²SCAN": {"site_without_the_guest": {"neighbours": "8 Si at a mean 2.30 Å", "Voronoi_volume_A3": 10.6}, "guest_to_the_pushed_atom_A": 4.67, "guest_to_neighbours_A": {"Si": [2.11, 2.12, 2.13, 2.13, 2.23, 2.56, 2.57, 2.62]}, "guest_Voronoi_volume_A3": 10.4, "largest_move_of_the_host_but_for_the_pushed_atom_A": 0.26, "guest_Bader_charge_e": -2.26}}, {"form": "interstitial", "r²SCAN": {"nearest_site_of_the_clean_cell_A": 1.33, "guest_to_neighbours_A": {"Si": [1.74, 1.74], "Co": [1.81, 1.82]}, "guest_Voronoi_volume_A3": 10.2, "largest_move_of_the_host_A": 0.41, "guest_Bader_charge_e": -2.05, "above_the_lowest_eV": 0.9}}], "at_the_interface": [{"form": "interstitial, 1.4 Å from the plane", "such_places_per_nm2": 0.91, "r²SCAN": {"nearest_site_of_the_clean_cell_A": 1.15, "guest_to_neighbours_A": {"Si": [1.86, 1.9, 1.95, 1.98], "Co": [2.1]}, "guest_Voronoi_volume_A3": 9.6, "largest_move_of_the_host_A": 0.98, "guest_Bader_charge_e": -2.72, "segregation_energy_eV": -1.97}}, {"form": "interstitial, 1.6 Å from the plane", "such_places_per_nm2": 0.91, "r²SCAN": {"nearest_site_of_the_clean_cell_A": 1.39, "guest_to_neighbours_A": {"Si": [1.83, 1.88, 1.96], "Co": [1.99, 2.03]}, "guest_Voronoi_volume_A3": 9.9, "largest_move_of_the_host_A": 0.72, "guest_Bader_charge_e": -2.38, "segregation_energy_eV": -1.75}}, {"form": "interstitial, 1.2 Å from the plane", "such_places_per_nm2": 0.91, "r²SCAN": {"nearest_site_of_the_clean_cell_A": 1.1, "guest_to_neighbours_A": {"Si": [1.83, 1.9], "Co": [1.97, 2.14]}, "guest_Voronoi_volume_A3": 10.2, "largest_move_of_the_host_A": 0.8, "guest_Bader_charge_e": -2.02, "segregation_energy_eV": -1.42}}, {"form": "interstitial, 1.5 Å from the plane", "such_places_per_nm2": 0.91, "r²SCAN": {"nearest_site_of_the_clean_cell_A": 1.44, "guest_to_neighbours_A": {"Si": [1.77, 1.83, 1.83], "Co": [2.0]}, "guest_Voronoi_volume_A3": 10.4, "largest_move_of_the_host_A": 0.54, "guest_Bader_charge_e": -2.52, "segregation_energy_eV": -1.21}}, {"form": "interstitial, 0.4 Å from the plane", "such_places_per_nm2": 0.91, "r²SCAN": {"nearest_site_of_the_clean_cell_A": 1.24, "guest_to_neighbours_A": {"N": [1.43], "Co": [1.81], "Si": [1.92]}, "guest_Voronoi_volume_A3": 10.4, "largest_move_of_the_host_A": 0.59, "guest_Bader_charge_e": -0.63, "segregation_energy_eV": -1.13}}, {"form": "interstitial, 1.6 Å from the plane", "such_places_per_nm2": 0.91, "r²SCAN": {"nearest_site_of_the_clean_cell_A": 1.19, "guest_to_neighbours_A": {"Si": [1.81, 1.95, 2.01], "Co": [2.01, 2.11]}, "guest_Voronoi_volume_A3": 10.6, "largest_move_of_the_host_A": 0.67, "guest_Bader_charge_e": -2.23, "segregation_energy_eV": -1.1}}], "lowest_form": {"segregation_energy_eV": {"r²SCAN": -1.97, "PBEsol": -1.6, "RPBE": -1.99}, "agreement": "The methods agree on the sign. In r²SCAN, PBEsol and RPBE the interface binds the guest. They span 0.39 eV, or 20% of the largest."}, "cohesion": {"method": "The cell is parted between its two materials by 13 Å of vacuum, with a dipole correction, and relaxed. The change in the work of separation is the guest's energy on the faces less that in its lowest form at the interface (Rice and Wang's measure), so a positive one strengthens it and a negative one embrittles it. This is ideal brittle parting, with no plasticity, and it matters only as far as the guest gathers there. r²SCAN relaxed 9 of the potential's forms on the faces. The two materials stay joined at the cell's second interface.", "lab_check": "This sort missed its lab check, of the sign of a guest's effect on adhesion. With the guest in the lowest form that counted on either face, r²SCAN (in some cases r²SCAN+rVV10) had the right sign in 12 of 13 cases where it lowers a measured adhesion, and in 6 of 11 where it raises one (3 of 11 before we found values on oxides' faces unsound, and stopped counting them). With the guest kept on the wire's face those were 9 of 13 and 9 of 11. Most of the measurements are loose, and a bare face can be far more reactive than a real one.", "doubts": ["Some of these results are doubtful; see the notes after them."], "with_the_guest_on_the_face_of_the_wire": {"form": "added, 1.0 Å beneath the outermost plane of the face of CoSi2, on a site of Co, whose atom it has pushed out", "r²SCAN": {"site_without_the_guest": {"neighbours": "7 Si at a mean 2.29 Å"}, "guest_to_the_pushed_atom_A": 4.73, "guest_off_that_site_A": 0.39, "guest_to_neighbours_A": {"Si": [2.04, 2.07, 2.07, 2.08, 2.09]}, "guest_Voronoi_volume_A3": 12.0, "largest_move_of_the_host_but_for_the_pushed_atom_A": 0.41, "guest_Bader_charge_e": -2.49, "change_in_work_function_eV": -0.29, "segregation_energy_eV": -1.29}, "change_in_work_of_separation_eV_per_guest": {"r²SCAN": 0.68, "PBEsol": 0.43, "RPBE": 0.8}, "at_this_coverage": {"r²SCAN": {"J_m2": 0.1, "percent_of_the_clean_work": 3.0}}, "agreement": "The methods agree on the sign. In r²SCAN, PBEsol and RPBE it raises the work of this parting, which isn't the easiest. They span 0.37 eV, or 46% of the largest."}, "with_the_guest_on_the_face_of_the_other_material": {"form": "added, 0.2 Å beyond the outermost plane of the face of AlN", "r²SCAN": {"guest_to_neighbours_A": {"N": [1.37, 1.41, 1.41]}, "largest_move_of_the_host_A": 0.57, "guest_Bader_charge_e": 1.17, "change_in_work_function_eV": 0.31, "segregation_energy_eV": -3.61}, "change_in_work_of_separation_eV_per_guest": {"r²SCAN": -1.63, "PBEsol": -2.88, "RPBE": -1.93}, "at_this_coverage": {"r²SCAN": {"J_m2": -0.24, "percent_of_the_clean_work": -7.2}}, "agreement": "The methods agree on the sign. In r²SCAN, PBEsol and RPBE it lowers the work of separation of the interface. They span 1.25 eV, or 43% of the largest."}, "notes_on_the_results": {"doubts": ["In a form that counts on the faces, the pushed Co atom lies 4.7 Å from the guest. So they're nearly two separate defects, which may gain more by parting further than was allowed.", "In r²SCAN, PBEsol and RPBE, on the faces, the cell without the guest is magnetic, and the guest can change its moments.", "The clean CoSi2 parts more easily within itself, so this isn't where the joint would break, and its own atoms may also gain by staying on the other face."]}}, "structure": {"about": "The lowest form at the interface, relaxed in r²SCAN, in Å, from the guest outwards. The interface is normal to z.", "cell": [[11.276, 0.0, 0.0], [-5.638, 9.765, 0.0], [-1.147, 0.171, 22.609]], "atoms": "C 0.00 0.00 0.00; Si -1.39 -1.15 0.46; Si 0.20 1.79 0.60; Si -1.25 0.93 -1.18; Si 0.81 -1.57 -0.89; Co 2.03 -0.31 0.45; Al -0.12 0.08 2.89; N -1.47 -1.18 2.27; N 1.60 -0.37 2.48; N -0.45 1.86 2.32; Si 0.98 0.02 -2.88; Si 2.82 0.81 -1.22; Co -3.15 -0.23 -0.66; Co -0.78 -3.17 -0.53; Co -1.37 3.06 -0.42; Co 2.52 2.44 0.32; Co -0.86 1.04 -3.42; Si -3.37 1.53 0.60; Si -2.79 -2.36 -1.23; Si 1.00 3.69 -0.86; Si -2.72 -0.12 -2.84; Co 0.96 -2.17 -3.15; Si 1.09 -3.77 0.47; Si 3.25 -2.24 0.58; Al 1.95 -2.10 2.96; Si -0.88 3.15 -2.59; Al -1.02 -2.96 2.76; Al 2.81 0.94 2.97; N 0.77 -3.46 2.27; Al -3.21 -0.63 2.81; N 2.42 2.68 2.38; Si -0.96 -3.27 -2.75; Al -2.21 2.39 2.95; N -3.51 1.17 2.37; Al 0.74 3.21 2.92; Si -0.89 -1.15 -4.21; Si 4.36 1.00 0.74; Co 2.85 1.08 -3.38; Co 4.49 -0.74 -0.59; N -0.19 0.12 4.78; Si 0.99 2.19 -4.16; Si 2.90 3.12 -2.40; Si 2.80 -3.33 -2.49; Si -2.56 -4.29 0.41; Co -2.79 -2.24 -3.52; N 3.67 -2.55 2.34; Si -3.23 3.86 0.68; Si 2.83 -1.14 -4.15; N 4.60 0.50 2.45; Si -5.12 0.84 -0.87; N -2.41 -4.17 2.21; Co 3.19 -4.23 -0.44; Si -2.81 2.15 -4.02; Co 1.04 4.26 -3.09; N -4.59 -1.80 2.16; Si 4.70 -0.03 -2.73; N -2.84 4.08 2.46; Al 1.57 -0.36 5.35; N -1.03 -2.90 4.69; Al -1.48 -1.16 5.31; N 1.97 -2.14 4.84; Co -4.63 1.03 -3.11; N 2.87 0.92 4.85; Al -0.58 1.89 5.38; N -3.22 -0.64 4.72; Si 4.88 -2.89 -1.09; N 0.69 3.18 4.80; Si -0.89 1.05 -5.68; N -2.30 2.38 4.82; Co -2.85 4.21 -2.92; Al 4.98 -1.29 2.87; Si 0.99 -4.42 -3.95; Si -4.73 3.12 -2.13; Co -5.38 2.79 0.39; Si 0.98 -2.23 -5.57; Co 4.66 -2.19 -3.25; Al -5.30 1.69 2.94; Si -4.71 -1.12 -4.11; Al 0.67 -3.39 5.41; Si 2.86 1.05 -5.65; Al 2.44 2.67 5.38; Al -3.62 1.12 5.38; Al 4.03 -4.33 2.93; Co -0.86 -1.12 -6.48; Si -2.75 -4.48 -4.07; Si -2.76 -2.21 -5.75; Si 6.57 -1.66 0.29; Co 0.99 2.14 -6.45; Al 3.72 -2.60 5.39; N 5.02 -1.36 4.77; Si 0.98 4.29 -5.54; Al 4.61 0.40 5.38; Si 5.21 -4.80 0.49; N -5.78 3.37 2.39; Co 2.83 -1.13 -6.43; Al -4.56 4.58 3.01; Al -2.35 -4.12 5.32; Co -2.79 2.15 -6.31; Al -4.52 -1.87 5.34; Si 0.99 -0.03 -7.19; Al 0.24 4.92 5.36; Si -4.65 1.05 -5.52; Al -2.78 4.13 5.41; N -5.34 1.63 4.83; N 1.57 -0.36 7.23; N -1.48 -1.15 7.20; Si -2.81 4.28 -5.41; N -0.61 1.89 7.25; Si 4.68 -4.43 -3.97; Si 4.71 -2.21 -5.59; Si -2.79 -0.02 -7.14; N 4.13 -4.35 4.80; Co 0.98 -4.40 -6.25; Al -0.18 0.12 7.74; N 5.72 -4.85 2.26; Si -6.51 4.28 -0.78; Co 6.85 -3.81 -0.66; Si -0.92 3.23 -7.12; Si -0.89 -3.33 -7.12; Si 6.63 -3.28 -2.81; Si -6.48 2.15 -4.03; Co -4.68 -1.11 -6.36; N 0.69 -3.38 7.29; N -4.52 4.63 4.87; N 2.42 2.67 7.27; N -3.64 1.11 7.27; Co -2.76 -4.43 -6.33; Si 2.85 -3.33 -7.10; Si 2.90 3.20 -7.15; Al 1.98 -2.10 7.84; Co -6.53 4.26 -3.07; Al 2.85 0.91 7.83; Al -1.04 -2.88 7.84; Al 7.10 -3.60 2.75; Al 0.68 3.13 7.83; Al -3.19 -0.64 7.83; Al -2.35 2.36 7.85; Si 4.74 -0.04 -7.14; N 3.73 -2.61 7.28; N 4.60 0.39 7.28; Al -5.82 3.38 5.41; N -2.34 -4.12 7.23; N -4.51 -1.88 7.24; N 0.25 4.90 7.26; Si -0.89 -1.10 -8.72; N -2.78 4.13 7.30; Al -7.52 3.84 2.85; Co 4.71 -4.41 -6.24; Si 1.00 2.12 -8.69; Si -4.65 3.22 -7.11; Si 2.84 -1.13 -8.70; Si -2.78 2.17 -8.57; N 7.17 -3.61 4.68; Co -6.51 2.13 -6.32; Al 5.04 -1.35 7.84; Si -6.52 4.27 -5.48; N -0.18 0.12 9.59; Si 0.95 -4.41 -8.54; Al -5.37 1.63 7.89; N -7.53 3.90 4.77; Al 4.14 -4.37 7.85; Co -2.77 0.05 -9.51; N -5.82 3.38 7.31; Co 0.98 -0.04 -9.91; Si 4.76 2.12 -8.57; Co -0.90 3.24 -9.46; Co -0.91 -3.32 -9.46; Si -0.92 1.09 -10.02; N 2.00 -2.06 9.74; N 2.84 0.92 9.73; N -1.00 -2.88 9.74; Si 6.60 -3.32 -7.04; Al -4.52 4.63 7.90; N 0.63 3.11 9.73; N -3.15 -0.67 9.72; N -2.37 2.34 9.75; Si 0.97 -2.26 -10.01; Co 2.79 -3.34 -9.44; Al 1.50 -0.31 10.31; Co 2.93 3.17 -9.52; Al -1.39 -1.11 10.32; Al -0.63 1.80 10.31; Si 2.90 1.05 -10.03; Si -2.80 -2.20 -9.91; Co 4.76 -0.04 -9.49; Si 4.72 -4.38 -8.55; Si 1.00 4.31 -9.91; Si 6.63 -1.11 -8.61; Al 0.76 -3.34 10.40; Al 2.36 2.69 10.40; Co -4.66 3.21 -9.48; Si -4.67 1.07 -9.95; N 5.06 -1.35 9.73; Al -3.66 1.04 10.41; Si -2.79 4.28 -9.93; Si 4.73 -2.25 -9.91; Al 7.21 -3.63 7.83; Al 3.74 -2.59 10.30; N -5.38 1.62 9.79; Al 4.53 0.37 10.38; Al -4.49 -1.89 10.30; Al 0.24 4.88 10.29; Al -2.33 -4.07 10.38; N 4.13 -4.36 9.74; Al -2.73 4.09 10.38; Al -7.55 3.89 7.88; N -4.50 4.64 9.80; Co 6.62 -3.30 -9.31; Al -5.81 3.38 10.51; Si -6.51 4.30 -9.94; N 7.20 -3.65 9.73; Si 8.50 -4.42 -8.58; N -7.55 3.89 9.79"}, "notes_on_the_results": {"doubts": ["In a form that counts in the perfect crystal, the pushed Co atom lies 4.7 Å from the guest. So they're nearly two separate defects, which in our tests of CoSi2 gained nothing by parting further."]}, "run_times": ["relaxations with the learned potential PET-MAD, which propose the guest's sites, 4 runs (96 to 212 atoms): 152 to 1,417 s each on 16 vCPUs (AMD EPYC, Intel Xeon).", "r²SCAN relaxation, 21 runs (96 to 213 atoms): 70 to 1,721 s each on 8 vCPUs (AMD EPYC, AMD EPYC 9755, Intel Xeon).", "r²SCAN single point, with a search for lower electronic states, in the DFT code, 3 runs (96 to 97 atoms): 339 to 477 s each on 8 vCPUs (AMD EPYC).", "PBEsol stresses of the perfect crystal, for its lattice, in the DFT code (3 atoms): 6 s on 16 vCPUs (AMD EPYC).", "PBEsol single point, with a search for lower electronic states, in the DFT code, 2 runs (96 to 97 atoms): 169 to 275 s each on 8 vCPUs (AMD EPYC).", "RPBE stresses of the perfect crystal, for its lattice, in the DFT code (3 atoms): 6 s on 16 vCPUs (AMD EPYC).", "RPBE single point, with a search for lower electronic states, in the DFT code, 2 runs (96 to 97 atoms): 225 to 236 s each on 8 vCPUs (AMD EPYC).", "r²SCAN single point, with a search for lower electronic states, in the DFT code, 4 runs (212 to 213 atoms): 1,014 to 2,407 s each on 16 vCPUs (AMD EPYC, Intel Xeon).", "r²SCAN single point, with a search for lower electronic states, in the DFT code, 4 runs (213 atoms): 74 to 137 s each on one H100.", "r²SCAN single point, with a search for lower electronic states, in the DFT code, in which at least one calculation stopped for want of memory, 2 runs (213 atoms): 1,843 to 2,028 s each on 16 vCPUs (Intel Xeon).", "r²SCAN single point, with a search for lower electronic states, in the DFT code, 2 runs (213 atoms): 783 to 1,739 s each on 32 vCPUs (AMD EPYC, AMD EPYC 9755).", "PBEsol single point, with a search for lower electronic states, in the DFT code, 3 runs (213 atoms): 30 to 98 s each on one H100.", "PBEsol single point, with a search for lower electronic states, in the DFT code (212 atoms): 445 s on 16 vCPUs (AMD EPYC).", "RPBE single point, with a search for lower electronic states, in the DFT code, 3 runs (213 atoms): 28 to 91 s each on one H100.", "RPBE single point, with a search for lower electronic states, in the DFT code, 2 runs (212 atoms): 35 to 84 s each on one H200.", "r²SCAN relaxation, 2 runs (212 to 213 atoms): 1,078 to 1,210 s each on 16 vCPUs (AMD EPYC).", "r²SCAN relaxation, 17 runs (212 to 213 atoms): 34 to 97 s each on one H100.", "r²SCAN single point, with a search for lower electronic states, in the DFT code (212 atoms): 40 s on one H200.", "PBEsol single point, with a search for lower electronic states, in the DFT code (213 atoms): 1,006 s on 32 vCPUs (Intel Xeon).", "PBEsol single point, with a search for lower electronic states, in the DFT code (212 atoms): 91 s on one H200.", "RPBE single point, with a search for lower electronic states, in the DFT code (213 atoms): 1,399 s on 32 vCPUs (Intel Xeon)."]}